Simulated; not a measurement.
{"subject": "A step of wet etching: the Si–N bond of Si(OH)₂F–NHSiH₃, attacked in water by F⁻, with 3 further water molecules", "context": "The cluster is a free molecule that stands for one site of silicon nitride, with no lattice to hold it. The etchant is met in ammonium fluoride and buffered HF. Clusters and etchants are crossed systematically, so this needn't be a workable etch, and one step's rate isn't a film's etch rate.", "cluster_smiles": "O[Si:1](O)(F)[NH:2][SiH3]", "etchant_smiles": "[F-:3]", "numbered_atoms": "1 is the centre, 2 leaves it, and 3 or an atom like it attacks. Protons on N, O, S and halogens are free to move, so the names are of the starting forms.", "total_charge": -1, "method": {"search": "A learned potential (OrbMol-v2), with a correction for the solvent that we fitted to DFT, searched at random for the complexes, intermediates and saddles, with protons passing directly or by way of the other molecules. It kept only paths on which the named etchant breaks the named bond, though a water may bind the centre too, and which leave the cluster's other bonds whole. So an attack by another of the molecules, on another bond or on a capping group may be faster. Most of that search ran on a quicker network that we taught to copy the potential, which then refined the lowest. All structures are closed shells, so no path by way of radicals, or of the solid's own electrons and holes, was searched.", "structures_and_vibrations": "B3LYP-D4 in PySCF, in a C-PCM continuum of water with SMD's radii (but at least 2 Å for metals), then converged the lowest candidates, followed each saddle downhill to both its ends by relaxations in short steps, and gave the vibrations, by differences of its forces. Its basis is def2-SVP on H to F, and def2-TZVP on heavier atoms without the main groups' f functions, with diffuse functions on N, chalcogens and halogens. Every structure, vibration and energy here is from DFT or beyond. ", "energies": "Final energies are single points by PySCF, in the def2-TZVPD basis with density fitting, in SMD's continuum of water at 25 °C, with SMD18's radii for Br and I and at least 2 Å for each metal. Elements past Kr have def2's scalar-relativistic core potentials, and there is no other relativity, no spin–orbit coupling and no counterpoise correction. The second continuum is C-PCM, with 1.2 times the van der Waals radii (1.32 Å for H, and at least 2.4 Å for metals) and no surface tensions. The values in a vacuum are on the same structures. There most ions with two or more negative charges don't bind their last electrons, which only the basis holds in. CCSD(T) is a composite estimate of its basis limit in a vacuum, with ωB97M-V's solvation energy added: Hartree–Fock in quadruple zeta, MP2's correlation extrapolated from triple and quadruple zeta (both by PySCF), and Psi4's DLPNO-CCSD(T) less its local MP2 in triple zeta, with its normal cut-offs, but for a tight one on pairs and looser ones on triples. The bases are jun-cc-pV(n+d)Z for H, B to F and Al to Cl, cc-pwCVnZ for the d block, and aug-cc-pwCVnZ less its highest diffuse shell for the heavier p block, with core potentials from Cu on. The d block's outer cores and the heavier p block's d shells are correlated, and other cores are frozen. On 14 small reactions of ours, the local approximation was 0.014 eV (0.6% of their mean size) from canonical CCSD(T) on average, and at most 0.04 eV (3%), and bound every complex a little too weakly.", "charges_and_bond_orders": "Charges, Wiberg's bond orders (both in intrinsic atomic orbitals) and frontier levels are ωB97M-V's in SMD. Atoms are numbered by their lines in that point's own structure, and angles are in degrees.", "free_energies": "A free energy adds to each method's energy the zero-point and thermal terms of a rigid rotor and harmonic oscillator, with Grimme's free-rotor entropy for soft modes, at 1 mol/L. Each state is the lowest arrangement that was found for it, with no symmetry number or entropy of conformers, so values are for one bond. Changes of conformer and of hydrogen bonds, the moves of protons away from an intermediate's centre or within the reactants' and products' complexes, and a metal's uptake of water are all taken to be fast.", "barriers_and_rates": "The barrier is the largest rise in free energy along the path, from the separate reactants, their complex, or any intermediate that is reached before that rise's top. B3LYP-D4, with estimated thermal terms, judges which minima off the path are so reached. But where such a minimum seemed deep enough to raise the barrier, and its way in lay within about 30 kJ/mol of that top, ωB97M-V at 25 °C settles it for all methods. Every method's barrier is along the path that is lowest by ωB97M-V, which needn't be its own lowest. Rates are Eyring's, with no tunnelling or recrossing. The continuum is that of pure water at 25 °C at every temperature, which is a rough stand-in for a hot or concentrated bath, and its own entropy is counted in the energy. Bringing molecules together costs a gas's entropy here, so a barrier from the separate reactants probably grows too fast with temperature, by roughly 15 kJ/mol in 100 K, and these rates give no reliable activation energy."}, "known_errors": "These calculations missed their check against measurements, in every method. On 31 measured rates of molecules in water, ωB97M-V's barriers are 13 kJ/mol (17%) off on average, which is over a hundredfold in rate. It orders 49 of 53 clearly different pairs of molecules' rates rightly, but its differences are about as far off as the measured ones are large. Against 19 etch rates of Si, Ge and their compounds, each taken as one site's barrier, it's 27 kJ/mol (30%) off, and orders only 16 of 21 clear pairs rightly, so it doesn't predict selectivities. Its 22 activation energies are 30 kJ/mol (51%) too low on average. No molecule tested an oxidation, fluoride's attack on Si, or any bond of Si or Ge but Si–O, and nothing tested HfO₂, ZrO₂, a low-k film or any III–V compound but AlN. For Si–N bonds, ωB97M-V's barriers are 38 kJ/mol (40%) too low on average against six etch rates of silicon nitride, and they wrongly make it faster than silica in dilute HF. In our own tests, three new searches in place of the one, with an earlier and less thorough way of following them up, moved 102 barriers by 4 kJ/mol (6%) on average, 13 of them by over 10, and by at most 26. Converging and vibrating the structures again in a triple-zeta basis on every atom moved 21 smaller cases' barriers by 1.2 kJ/mol (1.4%) on average, and by at most 4. The forces leave out the grid's response. Adding it, on a finer grid, moved 34 structures' free energies by 0.3 kJ/mol on average (0.4% of a typical barrier), and by at most 3.", "separate_reactants": {"about": "The zero of every level is the cluster alone at 1 mol/L, and the etchant together with its waters at 1 mol/L, each in the continuum.", "cluster": {"centre": "Si2", "centre's_charge": 1.97, "centre's_neighbours": [{"atoms": "Si2–N5", "group": "NH(Si), which leaves", "length_ang": 1.689, "bond_order": 0.81, "charge": -1.22, "hydrogen_bonds_accepted": 0}, {"atoms": "Si2–O1", "group": "OH", "length_ang": 1.632, "bond_order": 0.77, "charge": -0.91, "hydrogen_bonds_accepted": 0, "angle_from_the_leaving_atom": 114}, {"atoms": "Si2–O3", "group": "OH", "length_ang": 1.63, "bond_order": 0.76, "charge": -0.91, "hydrogen_bonds_accepted": 0, "angle_from_the_leaving_atom": 106}, {"atoms": "Si2–F4", "group": "F", "length_ang": 1.616, "bond_order": 0.61, "charge": -0.59, "hydrogen_bonds_accepted": 0, "angle_from_the_leaving_atom": 113}], "highest_filled_eV": -10.157, "lowest_empty_eV": 0.668}, "etchant_with_its_waters": {"molecules": "F⁻ + 3 H₂O", "highest_filled_eV": -11.043, "imaginary_modes_counted_as_real_per_cm": ["44i"]}}, "mechanism": "associative: the centre takes a new group, and the bond breaks afterwards", "lowest_path_found": [{"point": "the reactants' complex", "molecules": "Si₂H₆NO₂F + F⁻ + 3 H₂O", "free_energy_at_25_C_kJ_per_mol": {"ωB97M-V": 13.5, "PBE0-D3(BJ)": 7.0, "r²SCAN-D4": 1.5, "LC-ωPBE-D3(BJ)": 17.5, "CCSD(T)": 18.1, "ωB97M-V in C-PCM": 6.7}, "energy_without_thermal_terms_by_ωB97M-V_kJ_per_mol": -64.6, "centre": "Si2", "centre's_charge": 1.94, "centre's_neighbours": [{"atoms": "Si2–N5", "group": "NH(Si), which leaves", "length_ang": 1.714, "bond_order": 0.75, "charge": -1.21, "hydrogen_bonds_accepted": 1}, {"atoms": "Si2–O1", "group": "OH", "length_ang": 1.626, "bond_order": 0.77, "charge": -0.94, "hydrogen_bonds_accepted": 0, "angle_from_the_leaving_atom": 108}, {"atoms": "Si2–O3", "group": "OH", "length_ang": 1.614, "bond_order": 0.82, "charge": -0.95, "hydrogen_bonds_accepted": 0, "angle_from_the_leaving_atom": 113}, {"atoms": "Si2–F4", "group": "F", "length_ang": 1.619, "bond_order": 0.61, "charge": -0.59, "hydrogen_bonds_accepted": 0, "angle_from_the_leaving_atom": 111}]}, {"point": "saddle 1", "what": "Between the two ends of its descents, Si2–F7 forms.", "unstable_mode_per_cm": "120i", "that_mode_mostly_changes": ["Si2–F7"], "free_energy_at_25_C_kJ_per_mol": {"ωB97M-V": 20.7, "PBE0-D3(BJ)": 26.5, "r²SCAN-D4": 17.0, "LC-ωPBE-D3(BJ)": 29.3, "CCSD(T)": 28.0, "ωB97M-V in C-PCM": 20.8}, "energy_without_thermal_terms_by_ωB97M-V_kJ_per_mol": -51.6, "centre": "Si2", "centre's_charge": 1.92, "centre's_neighbours": [{"atoms": "Si2–N5", "group": "NH(Si), which leaves", "length_ang": 1.708, "bond_order": 0.78, "charge": -1.2, "hydrogen_bonds_accepted": 0}, {"atoms": "Si2–O1", "group": "OH", "length_ang": 1.634, "bond_order": 0.77, "charge": -0.94, "hydrogen_bonds_accepted": 0, "angle_from_the_leaving_atom": 118}, {"atoms": "Si2–O3", "group": "OH", "length_ang": 1.651, "bond_order": 0.73, "charge": -0.92, "hydrogen_bonds_accepted": 0, "angle_from_the_leaving_atom": 120}, {"atoms": "Si2–F4", "group": "F", "length_ang": 1.647, "bond_order": 0.56, "charge": -0.62, "hydrogen_bonds_accepted": 0, "angle_from_the_leaving_atom": 100}, {"atoms": "Si2–F7", "group": "F", "length_ang": 2.356, "bond_order": 0.14, "charge": -0.65, "hydrogen_bonds_accepted": 2, "angle_from_the_leaving_atom": 78}]}, {"point": "intermediate 1", "what": "an adduct", "molecules": "Si₂H₆NO₂F₂⁻ + 3 H₂O", "free_energy_at_25_C_kJ_per_mol": {"ωB97M-V": -1.3, "PBE0-D3(BJ)": 5.0, "r²SCAN-D4": -4.3, "LC-ωPBE-D3(BJ)": 8.5, "CCSD(T)": 0.2, "ωB97M-V in C-PCM": -6.1}, "energy_without_thermal_terms_by_ωB97M-V_kJ_per_mol": -83.4, "centre": "Si2", "centre's_charge": 1.9, "centre's_neighbours": [{"atoms": "Si2–N5", "group": "NH(Si), which leaves", "length_ang": 1.729, "bond_order": 0.75, "charge": -1.19, "hydrogen_bonds_accepted": 0}, {"atoms": "Si2–O1", "group": "OH", "length_ang": 1.692, "bond_order": 0.66, "charge": -0.89, "hydrogen_bonds_accepted": 1, "angle_from_the_leaving_atom": 122}, {"atoms": "Si2–O3", "group": "OH", "length_ang": 1.69, "bond_order": 0.67, "charge": -0.89, "hydrogen_bonds_accepted": 1, "angle_from_the_leaving_atom": 122}, {"atoms": "Si2–F4", "group": "F", "length_ang": 1.722, "bond_order": 0.47, "charge": -0.63, "hydrogen_bonds_accepted": 1, "angle_from_the_leaving_atom": 92}, {"atoms": "Si2–F7", "group": "F", "length_ang": 1.747, "bond_order": 0.45, "charge": -0.65, "hydrogen_bonds_accepted": 0, "angle_from_the_leaving_atom": 89}]}, {"point": "saddle 2", "what": "Between the two ends of its descents, H21 moves from O10 to N5.", "unstable_mode_per_cm": "977i", "that_mode_mostly_changes": ["O10–H21", "N5–H21"], "free_energy_at_25_C_kJ_per_mol": {"ωB97M-V": 58.1, "PBE0-D3(BJ)": 52.7, "r²SCAN-D4": 40.7, "LC-ωPBE-D3(BJ)": 61.0, "CCSD(T)": 62.0, "ωB97M-V in C-PCM": 52.6}, "energy_without_thermal_terms_by_ωB97M-V_kJ_per_mol": -18.5, "centre": "Si2", "centre's_charge": 1.93, "centre's_neighbours": [{"atoms": "Si2–N5", "group": "NH₂(Si), which leaves", "length_ang": 1.905, "bond_order": 0.5, "charge": -1.05, "hydrogen_bonds_accepted": 0}, {"atoms": "Si2–O1", "group": "OH", "length_ang": 1.684, "bond_order": 0.67, "charge": -0.89, "hydrogen_bonds_accepted": 1, "angle_from_the_leaving_atom": 87}, {"atoms": "Si2–O3", "group": "OH", "length_ang": 1.653, "bond_order": 0.75, "charge": -0.94, "hydrogen_bonds_accepted": 0, "angle_from_the_leaving_atom": 95}, {"atoms": "Si2–F4", "group": "F", "length_ang": 1.713, "bond_order": 0.51, "charge": -0.65, "hydrogen_bonds_accepted": 0, "angle_from_the_leaving_atom": 175}, {"atoms": "Si2–F7", "group": "F", "length_ang": 1.655, "bond_order": 0.57, "charge": -0.61, "hydrogen_bonds_accepted": 0, "angle_from_the_leaving_atom": 89}], "other_changing_bonds": [{"atoms": "N5–H21", "length_ang": 1.246, "bond_order": 0.48}, {"atoms": "O10–H21", "length_ang": 1.284, "bond_order": 0.37}]}, {"point": "intermediate 2", "what": "an adduct", "molecules": "Si₂H₇NO₂F₂ + OH⁻ + 2 H₂O", "free_energy_at_25_C_kJ_per_mol": {"ωB97M-V": 49.8, "PBE0-D3(BJ)": 48.4, "r²SCAN-D4": 37.2, "LC-ωPBE-D3(BJ)": 54.7, "CCSD(T)": 54.6, "ωB97M-V in C-PCM": 43.7}, "energy_without_thermal_terms_by_ωB97M-V_kJ_per_mol": -28.4, "centre": "Si2", "centre's_charge": 1.94, "centre's_neighbours": [{"atoms": "Si2–N5", "group": "NH₂(Si), which leaves", "length_ang": 1.984, "bond_order": 0.41, "charge": -0.96, "hydrogen_bonds_accepted": 0}, {"atoms": "Si2–O1", "group": "OH", "length_ang": 1.631, "bond_order": 0.8, "charge": -0.97, "hydrogen_bonds_accepted": 0, "angle_from_the_leaving_atom": 93}, {"atoms": "Si2–O3", "group": "OH", "length_ang": 1.672, "bond_order": 0.69, "charge": -0.92, "hydrogen_bonds_accepted": 0, "angle_from_the_leaving_atom": 85}, {"atoms": "Si2–F4", "group": "F", "length_ang": 1.699, "bond_order": 0.52, "charge": -0.65, "hydrogen_bonds_accepted": 0, "angle_from_the_leaving_atom": 174}, {"atoms": "Si2–F7", "group": "F", "length_ang": 1.649, "bond_order": 0.57, "charge": -0.61, "hydrogen_bonds_accepted": 0, "angle_from_the_leaving_atom": 86}]}, {"point": "saddle 3", "what": "Between the two ends of its descents, H11 moves from O1 to O9.", "unstable_mode_per_cm": "749i", "that_mode_mostly_changes": ["O9–H11", "O1–H11"], "free_energy_at_25_C_kJ_per_mol": {"ωB97M-V": 46.4, "PBE0-D3(BJ)": 45.0, "r²SCAN-D4": 32.8, "LC-ωPBE-D3(BJ)": 51.4, "CCSD(T)": 53.1, "ωB97M-V in C-PCM": 42.8}, "energy_without_thermal_terms_by_ωB97M-V_kJ_per_mol": -21.9, "note": "By ωB97M-V, with the thermal terms, it lies under a neighbouring minimum, and so is no barrier from that side.", "centre": "Si2", "centre's_charge": 1.91, "centre's_neighbours": [{"atoms": "Si2–N5", "group": "NH₂(Si), which leaves", "length_ang": 2.031, "bond_order": 0.37, "charge": -0.95, "hydrogen_bonds_accepted": 0}, {"atoms": "Si2–O1", "group": "O", "length_ang": 1.604, "bond_order": 0.9, "charge": -1.06, "hydrogen_bonds_accepted": 1, "angle_from_the_leaving_atom": 93}, {"atoms": "Si2–O3", "group": "OH", "length_ang": 1.68, "bond_order": 0.68, "charge": -0.92, "hydrogen_bonds_accepted": 0, "angle_from_the_leaving_atom": 84}, {"atoms": "Si2–F4", "group": "F", "length_ang": 1.712, "bond_order": 0.51, "charge": -0.65, "hydrogen_bonds_accepted": 0, "angle_from_the_leaving_atom": 170}, {"atoms": "Si2–F7", "group": "F", "length_ang": 1.656, "bond_order": 0.55, "charge": -0.62, "hydrogen_bonds_accepted": 0, "angle_from_the_leaving_atom": 85}], "other_changing_bonds": [{"atoms": "O1–H11", "length_ang": 1.218, "bond_order": 0.41}, {"atoms": "O9–H11", "length_ang": 1.2, "bond_order": 0.44}]}, {"point": "intermediate 3", "what": "an adduct", "molecules": "Si₂H₆NO₂F₂⁻ + 3 H₂O", "free_energy_at_25_C_kJ_per_mol": {"ωB97M-V": 29.5, "PBE0-D3(BJ)": 33.2, "r²SCAN-D4": 23.0, "LC-ωPBE-D3(BJ)": 34.6, "CCSD(T)": 33.4, "ωB97M-V in C-PCM": 30.9}, "energy_without_thermal_terms_by_ωB97M-V_kJ_per_mol": -42.3, "centre": "Si2", "centre's_charge": 1.91, "centre's_neighbours": [{"atoms": "Si2–N5", "group": "NH₂(Si), which leaves", "length_ang": 2.09, "bond_order": 0.34, "charge": -0.95, "hydrogen_bonds_accepted": 0}, {"atoms": "Si2–O1", "group": "OH", "length_ang": 1.674, "bond_order": 0.69, "charge": -0.92, "hydrogen_bonds_accepted": 0, "angle_from_the_leaving_atom": 83}, {"atoms": "Si2–O3", "group": "O", "length_ang": 1.597, "bond_order": 0.89, "charge": -1.05, "hydrogen_bonds_accepted": 3, "angle_from_the_leaving_atom": 91}, {"atoms": "Si2–F4", "group": "F", "length_ang": 1.705, "bond_order": 0.52, "charge": -0.65, "hydrogen_bonds_accepted": 0, "angle_from_the_leaving_atom": 170}, {"atoms": "Si2–F7", "group": "F", "length_ang": 1.649, "bond_order": 0.57, "charge": -0.61, "hydrogen_bonds_accepted": 0, "angle_from_the_leaving_atom": 84}]}, {"point": "saddle 4", "what": "Between the two ends of its descents, Si2–N5 breaks.", "unstable_mode_per_cm": "182i", "that_mode_mostly_changes": ["Si2–N5"], "free_energy_at_25_C_kJ_per_mol": {"ωB97M-V": 29.2, "PBE0-D3(BJ)": 34.5, "r²SCAN-D4": 23.4, "LC-ωPBE-D3(BJ)": 37.9, "CCSD(T)": 32.7, "ωB97M-V in C-PCM": 30.3}, "energy_without_thermal_terms_by_ωB97M-V_kJ_per_mol": -39.7, "note": "By ωB97M-V, with the thermal terms, it lies under a neighbouring minimum, and so is no barrier from that side.", "centre": "Si2", "centre's_charge": 1.93, "centre's_neighbours": [{"atoms": "Si2–N5", "group": "NH₂(Si), which leaves", "length_ang": 2.339, "bond_order": 0.23, "charge": -0.97, "hydrogen_bonds_accepted": 0}, {"atoms": "Si2–O1", "group": "OH", "length_ang": 1.661, "bond_order": 0.72, "charge": -0.92, "hydrogen_bonds_accepted": 0, "angle_from_the_leaving_atom": 80}, {"atoms": "Si2–O3", "group": "O", "length_ang": 1.585, "bond_order": 0.93, "charge": -1.05, "hydrogen_bonds_accepted": 3, "angle_from_the_leaving_atom": 88}, {"atoms": "Si2–F4", "group": "F", "length_ang": 1.677, "bond_order": 0.54, "charge": -0.63, "hydrogen_bonds_accepted": 0, "angle_from_the_leaving_atom": 170}, {"atoms": "Si2–F7", "group": "F", "length_ang": 1.637, "bond_order": 0.58, "charge": -0.6, "hydrogen_bonds_accepted": 0, "angle_from_the_leaving_atom": 81}]}, {"point": "the products' complex", "molecules": "SiH₃O₃F₂⁻ + SiH₅N + 2 H₂O", "free_energy_at_25_C_kJ_per_mol": {"ωB97M-V": -23.5, "PBE0-D3(BJ)": -16.8, "r²SCAN-D4": -28.5, "LC-ωPBE-D3(BJ)": -14.1, "CCSD(T)": -22.8, "ωB97M-V in C-PCM": -25.1}, "energy_without_thermal_terms_by_ωB97M-V_kJ_per_mol": -99.4, "centre": "Si2", "centre's_charge": 1.94, "centre's_neighbours": [{"atoms": "Si2–N5", "group": "NH₂(Si), which leaves", "length_ang": 3.868, "bond_order": 0, "charge": -1.01, "hydrogen_bonds_accepted": 1}, {"atoms": "Si2–O1", "group": "OH", "length_ang": 1.679, "bond_order": 0.7, "charge": -0.93, "hydrogen_bonds_accepted": 0}, {"atoms": "Si2–O3", "group": "OH", "length_ang": 1.673, "bond_order": 0.69, "charge": -0.91, "hydrogen_bonds_accepted": 1}, {"atoms": "Si2–F4", "group": "F", "length_ang": 1.743, "bond_order": 0.45, "charge": -0.64, "hydrogen_bonds_accepted": 1}, {"atoms": "Si2–F7", "group": "F", "length_ang": 1.722, "bond_order": 0.48, "charge": -0.66, "hydrogen_bonds_accepted": 0}, {"atoms": "Si2–O9", "group": "OH", "length_ang": 1.68, "bond_order": 0.69, "charge": -0.93, "hydrogen_bonds_accepted": 0}], "imaginary_modes_counted_as_real_per_cm": ["14i"]}], "barrier": {"at_25_C_kJ_per_mol": {"ωB97M-V": 59.4, "PBE0-D3(BJ)": 52.7, "r²SCAN-D4": 45.0, "LC-ωPBE-D3(BJ)": 61.0, "CCSD(T)": 62.0, "ωB97M-V in C-PCM": 58.7}, "range_over_the_methods_kJ_per_mol": 17.0, "that_range_as_percent_of_ωB97M-V's_barrier": 29, "by_ωB97M-V_it_runs": "from intermediate 1 to saddle 2", "its_parts_by_ωB97M-V_kJ_per_mol": {"energy_in_a_vacuum": 98.3, "the_continuum": -33.4, "zero_point_energy": -9.5, "thermal_enthalpy": -3.9, "minus_T_times_entropy": 7.9}, "the_same_rise_by_the_structures'_B3LYP-D4_kJ_per_mol": 52.7}, "rates": [{"celsius": 25, "barrier_by_ωB97M-V_kJ_per_mol": 59.4, "log10_of_the_rate_per_second_with_1_mol_per_L_of_etchant": {"ωB97M-V": 2.4, "PBE0-D3(BJ)": 3.6, "r²SCAN-D4": 4.9, "LC-ωPBE-D3(BJ)": 2.1, "CCSD(T)": 1.9, "ωB97M-V in C-PCM": 2.5}, "log10_of_the_dilute_rate_constant_from_the_separate_reactants_by_ωB97M-V_L_per_mol_s": 2.6}, {"celsius": 80, "barrier_by_ωB97M-V_kJ_per_mol": 71.1, "log10_of_the_rate_per_second_with_1_mol_per_L_of_etchant": {"ωB97M-V": 2.4, "PBE0-D3(BJ)": 3.1, "r²SCAN-D4": 4.9, "LC-ωPBE-D3(BJ)": 1.9, "CCSD(T)": 1.8, "ωB97M-V in C-PCM": 3.2}}], "net_reaction": {"about": "That bond's reaction with the neutral reagent, between separate molecules in the continuum with no explicit water, each at 1 mol/L but for water, which is pure. Against eight measured equilibria, ωB97M-V's net reactions are 28 kJ/mol (109%) too favourable for the four in which HF replaces a borate's OH, and 6 (47%) off on average for the rest. Against the NBS tables (Wagman et al., J. Phys. Chem. Ref. Data 11, Suppl. 2, 1982), ωB97M-V in SMD hydrates a lone HF 14 kJ/mol (43%) too weakly, and a water 4 kJ/mol (16%) too strongly, which by itself makes the side with HF too high.", "smiles": "F + O[Si](O)(F)N[SiH3] >> N[SiH3] + O[Si](O)(F)F", "free_energy_at_25_C_kJ_per_mol": {"ωB97M-V": -64.5, "PBE0-D3(BJ)": -61.2, "r²SCAN-D4": -70.2, "LC-ωPBE-D3(BJ)": -59.4, "CCSD(T)": -65.1, "ωB97M-V in C-PCM": -66.2}, "energy_without_thermal_terms_by_ωB97M-V_kJ_per_mol": -56.2}, "other_saddles_or_held_points": {"about": "These are the structures' own B3LYP-D4 energies, with no thermal terms, above the reactants' complex. None is on the paths above.", "list": [{"between": ["the products' complex", "an adduct"], "is_a_saddle": true, "energy_kJ_per_mol": 38.9, "changing_bonds_ang": ["Si–N 2.89"]}, {"between": ["the reactants' complex", "an adduct"], "is_a_saddle": true, "energy_kJ_per_mol": 55.7, "changing_bonds_ang": ["Si–O 1.95", "F–H 1.21", "O–H 1.14"]}, {"between": ["an adduct", "an adduct"], "is_a_saddle": true, "energy_kJ_per_mol": 68.3, "changing_bonds_ang": ["N–H 1.31", "F–H 1.26", "O–H 1.21", "O–H 1.11"]}, {"between": ["an adduct", "an adduct"], "is_a_saddle": true, "energy_kJ_per_mol": 71.0, "changing_bonds_ang": ["Si–F 2.46"]}, {"between": ["intermediate 3", "intermediate 1"], "is_a_saddle": true, "energy_kJ_per_mol": 77.6, "changing_bonds_ang": ["N–H 1.20", "O–H 1.62", "O–H 1.34"]}]}, "starts_in_the_search": 9634, "series": ["Si–NHSiH₃, with OH or F on the centre, in which what changes is the number of F groups on the centre", "Si(OH)₂F–NHSiH₃ with each etchant"], "structures_ang": {"the separate cluster": ["O 1.959 0.740 -1.423", "Si 1.057 0.473 -0.090", "O 0.198 1.749 0.450", "F 2.207 0.160 1.001", "N -0.049 -0.793 -0.254", "Si -1.603 -1.010 0.503", "H 1.513 0.942 -2.260", "H 0.645 2.540 0.787", "H 0.229 -1.545 -0.888", "H -1.541 -0.565 1.915", "H -2.675 -0.238 -0.178", "H -1.939 -2.452 0.436"], "the reactants' complex": ["O -0.227 0.197 -1.917", "Si 0.079 1.482 -0.970", "O -1.099 1.960 0.025", "F 0.223 2.707 -2.019", "N 1.563 1.214 -0.153", "Si 2.941 0.326 -0.753", "F -1.924 0.430 1.828", "O -0.709 -2.029 -0.537", "O 0.348 -0.895 1.818", "O -3.215 -1.276 0.351", "H -0.405 -0.677 -1.456", "H -1.437 1.350 0.768", "H 1.787 1.896 0.576", "H 2.613 -1.117 -0.855", "H 4.049 0.519 0.211", "H 3.374 0.790 -2.097", "H -0.233 -1.796 0.294", "H -1.656 -1.891 -0.291", "H 0.902 -0.240 1.355", "H -0.520 -0.423 1.927", "H -2.783 -0.622 0.970", "H -3.673 -1.908 0.924"], "saddle 1": ["O 1.135 0.754 -1.993", "Si 1.118 -0.785 -1.445", "O 2.460 -1.187 -0.571", "F 1.527 -1.603 -2.814", "N -0.390 -1.506 -1.096", "Si -1.479 -1.322 0.237", "F 0.612 0.157 0.655", "O -0.885 2.502 -1.526", "O -0.333 2.506 1.133", "O 1.414 -0.685 3.016", "H 0.376 1.358 -1.788", "H 2.433 -0.809 0.321", "H -0.705 -2.167 -1.807", "H -2.057 0.033 0.404", "H -2.626 -2.214 -0.113", "H -0.975 -1.812 1.544", "H -1.745 2.078 -1.671", "H -0.805 2.590 -0.542", "H 0.029 1.583 1.008", "H -1.098 2.403 1.719", "H 0.908 -1.490 3.198", "H 1.085 -0.384 2.131"], "intermediate 1": ["O 0.317 0.379 -1.558", "Si 0.671 0.075 0.068", "O -0.379 0.771 1.196", "F -0.363 -1.300 -0.009", "N 2.016 -0.901 0.548", "Si 3.626 -0.382 0.880", "F 1.696 1.488 0.124", "O -2.983 -1.729 0.788", "O -3.032 1.075 0.365", "O -2.308 0.641 -2.309", "H 0.786 1.151 -1.908", "H -0.066 1.631 1.512", "H 1.837 -1.898 0.645", "H 3.725 0.574 2.014", "H 4.407 -1.594 1.249", "H 4.304 0.247 -0.285", "H -2.038 -1.720 0.539", "H -3.218 -0.780 0.704", "H -2.895 0.974 -0.604", "H -2.115 1.029 0.721", "H -1.357 0.494 -2.080", "H -2.631 -0.224 -2.601"], "saddle 2": ["O 1.975 -0.573 0.345", "Si 0.640 -1.599 0.323", "O -0.230 -1.972 -1.032", "F 1.668 -2.940 0.040", "N -0.411 -0.077 0.781", "Si 0.160 0.951 2.106", "F 0.148 -2.325 1.727", "O 1.841 1.520 -1.602", "O -2.345 -0.505 -2.048", "O -0.828 1.444 -1.197", "H 2.819 -1.032 0.217", "H -1.010 -1.433 -1.301", "H -1.359 -0.404 1.001", "H -1.026 1.582 2.737", "H 1.032 2.012 1.558", "H 0.893 0.182 3.138", "H 2.040 0.830 -0.938", "H 0.852 1.595 -1.529", "H -3.144 -0.537 -1.503", "H -1.871 0.342 -1.774", "H -0.602 0.685 -0.186", "H -1.242 2.255 -0.865"], "intermediate 2": ["O 1.529 -1.213 0.607", "Si 1.183 0.174 1.394", "O -0.009 0.319 2.558", "F 2.389 -0.079 2.563", "N -0.252 0.670 0.117", "Si -1.256 2.104 0.502", "F 1.952 1.541 0.886", "O -1.882 -1.764 -0.437", "O 0.426 -1.926 -1.593", "O 0.917 0.408 -2.607", "H 1.082 -1.498 -0.276", "H 0.307 0.197 3.465", "H -1.007 -1.953 -0.920", "H -1.716 2.689 -0.780", "H -2.418 1.653 1.293", "H -0.452 3.096 1.241", "H 0.250 0.599 -3.282", "H -1.874 -2.341 0.340", "H 0.801 -2.742 -1.952", "H 0.172 0.766 -0.824", "H -0.886 -0.148 0.026", "H 0.743 -0.552 -2.322"], "saddle 3": ["O 1.432 -1.199 0.618", "Si 1.164 0.213 1.331", "O 0.005 0.477 2.518", "F 2.406 0.080 2.502", "N -0.345 0.696 0.061", "Si -1.292 2.167 0.419", "F 1.908 1.551 0.703", "O -2.065 -1.770 -0.457", "O 0.403 -2.044 -1.401", "O 0.780 0.227 -2.740", "H 0.919 -1.634 -0.398", "H 0.358 0.417 3.418", "H -1.173 -2.010 -0.840", "H -1.793 2.725 -0.861", "H -2.435 1.786 1.274", "H -0.438 3.170 1.085", "H 0.700 -0.685 -2.338", "H -2.154 -2.323 0.334", "H 0.817 -2.887 -1.633", "H 0.062 0.738 -0.887", "H -0.988 -0.114 0.025", "H 1.729 0.420 -2.732"], "intermediate 3": ["O -0.644 -2.097 0.933", "Si -1.269 -0.820 0.049", "O -0.403 0.110 -0.919", "F -1.945 -1.856 -1.123", "N -0.661 0.292 1.711", "Si 1.030 0.054 2.246", "F -2.774 -0.309 0.490", "O -1.232 0.637 -3.371", "O 1.882 -0.880 -1.863", "O 0.769 2.365 -0.276", "H -0.754 -2.955 0.498", "H 0.327 1.498 -0.533", "H -1.305 0.079 2.480", "H 1.019 -1.021 3.260", "H 1.525 1.309 2.859", "H 1.879 -0.312 1.098", "H -0.928 0.429 -2.436", "H -0.860 1.510 -3.562", "H 1.022 -0.527 -1.494", "H -0.835 1.273 1.469", "H 2.445 -0.998 -1.084", "H 1.712 2.219 -0.435"], "saddle 4": ["O -0.800 -0.435 2.619", "Si 0.224 0.188 1.471", "O -0.274 0.912 0.152", "F 0.759 1.478 2.399", "N -0.353 -1.840 0.459", "Si 0.720 -2.373 -0.833", "F 1.696 -0.527 1.442", "O -1.777 -0.080 -1.773", "O -1.209 3.398 0.274", "O 1.520 1.768 -1.641", "H -0.862 0.112 3.417", "H -1.276 0.071 -2.586", "H -1.310 -1.671 0.141", "H 0.018 -3.264 -1.792", "H 1.248 -1.208 -1.571", "H 1.831 -3.120 -0.201", "H -1.200 0.298 -1.044", "H -0.412 -2.520 1.222", "H -0.477 3.952 0.579", "H -0.835 2.469 0.259", "H 0.870 1.428 -0.963", "H 1.900 0.966 -2.029"], "the products' complex": ["O -2.147 1.251 -2.301", "Si -1.016 0.265 -1.547", "O -0.864 0.288 0.119", "F -2.210 -0.996 -1.398", "N 0.987 2.084 1.217", "Si 2.448 1.182 1.511", "F 0.151 1.516 -1.745", "O 0.034 -1.945 1.416", "O -0.077 -0.810 -2.433", "O -1.571 -3.457 -0.330", "H -3.016 0.832 -2.382", "H -0.228 0.962 0.481", "H 1.019 2.747 0.439", "H 3.644 2.020 1.802", "H 2.736 0.372 0.303", "H 2.201 0.301 2.676", "H -0.308 -1.126 0.975", "H -0.283 -1.887 2.329", "H -0.981 -3.088 0.364", "H 0.761 -0.422 -2.721", "H 0.581 2.557 2.027", "H -1.862 -2.650 -0.801"]}, "run_times": ["search by a learned potential (OrbMol-v2) plus a model of solvation, 3 runs (10 to 22 atoms): 90 to 1,235 s each on 16 vCPUs (AMD EPYC, Intel Xeon).", "convergence of saddles, with the descents to their ends, by B3LYP-D4 in C-PCM water, in PySCF, 9 runs (22 atoms): 314 to 466 s each on 8 vCPUs (AMD EPYC, Intel Xeon).", "relaxation of the lowest candidates by B3LYP-D4 in C-PCM water, in PySCF, 5 runs (22 atoms): 236 to 311 s each on 8 vCPUs (AMD EPYC, Intel Xeon).", "vibrations by B3LYP-D4 in C-PCM water, in PySCF, 9 runs (22 atoms): 377 to 602 s each on 16 vCPUs (AMD EPYC, Intel Xeon).", "relaxation of the lowest candidates by B3LYP-D4 in C-PCM water, in PySCF, 5 runs (2 to 12 atoms): 12 to 185 s each on 4 vCPUs (AMD EPYC, Intel Xeon).", "vibrations by B3LYP-D4 in C-PCM water, in PySCF, 5 runs (2 to 12 atoms): 7 to 370 s each on 4 vCPUs (AMD EPYC, Intel Xeon).", "search by a learned potential (OrbMol-v2) plus a model of solvation, 3 runs (2 to 7 atoms): 11 to 118 s each on 4 vCPUs (AMD EPYC).", "def2-TZVPD single points in PySCF, in four functionals in SMD water, and in ωB97M-V also in C-PCM and a vacuum, 14 runs (2 to 22 atoms): 11 to 662 s each on 4 vCPUs (AMD EPYC, Intel Xeon)."]}